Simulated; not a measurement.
{"formula": "Rb2GdYO4", "space_group": "P-3m1", "property": "Bader charges", "method": {"name": "r²SCAN, with Bader's analysis of the density", "program": "our DFT code", "known_error": "In our tests on over 100 crystals, our DFT code's and VASP's mean charges of an element differed by 0.01 e in the median, and by about 0.3 e at most, in perchlorates, where our DFT code's match a calculation with all the electrons."}, "notes": ["Sites are numbered by element in the order of the structure's list, and are given only where an element's atoms differ by 0.05 e or more.", "A Bader charge is not an oxidation state: in a salt it's usually smaller, and in an alloy it also counts how the atoms share the space.", "Our own script averages the atoms' charges, and gives any maximum of the density on a bond between two like atoms of a non-metal or metalloid to those atoms.", "The remaining notes are on the crystal's structure and ground state.", "The gap in r²SCAN is typically 20 to 30% too narrow, by our tests.", "r²SCAN can choose the wrong magnetic order, or give one to a crystal that really has none."], "values": {"mean_charges_e": {"Rb": 0.8, "Gd": 2.07, "Y": 2.18, "O": -1.46}, "charges_of_unlike_sites_e": {"O1": -1.49, "O2": -1.44}, "mean_basin_volumes_Å3": {"Rb": 23.2, "Gd": 14.9, "Y": 13.0, "O": 16.2}}, "structure": {"cell": {"a": 3.509, "c": 13.025}, "sites": [["Rb", "2d", "1/3", "2/3", 0.2513], ["Gd", "1a", 0, 0, 0], ["Y", "1b", 0, 0, 0.5], ["O", "2d", "1/3", "2/3", 0.5871], ["O", "2d", "1/3", "2/3", 0.9098]], "relaxed_in": "r²SCAN", "starting_structure": "a calculated one from the Open Quantum Materials Database"}, "ground_state": {"method": "r²SCAN", "program": "our DFT code", "energy_above_hull_meV_per_atom": 1, "magnetic_order": "antiferromagnetic"}, "run_times": {"this_property": ["Our DFT code, r²SCAN single point with Bader charges (16 atoms, 288 k-points, spin-polarised): 95 s on 16 vCPUs (Intel Xeon)."]}}